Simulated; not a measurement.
{"formula": "YCu2ScO4", "space_group": "P-3m1", "property": "large polarons", "method": {"name": "r²SCAN, by Fröhlich's model and Feynman's solution of it, from the band masses, the Born charges and the vibrations at Γ", "program": "dft", "known_error": "In our tests on six simple semiconductors and halides, the electrons' coupling lay within 20% of the value that follows from measurements in five (listed by Devreese, arXiv:cond-mat/0004497) and was half of it in CuCl (whose measured phonon we took from memory), and holes, edges of d or f bands and compounds of Pb, Bi or Po weren't tested."}, "notes": ["Masses are in electron masses, at the polar phonons' energy from each band edge, and α is the Fröhlich coupling. The model leaves out short-range forces, which can trap a carrier whatever its α.", "The remaining notes are on the crystal's structure and ground state.", "r²SCAN binds monovalent Cu in oxides too weakly against divalent Cu and the metal, by about 0.1 eV for each Cu atom in our test against measurement. So it makes Cu₂O unstable against CuO and Cu, though the real one is stable.", "r²SCAN puts Cu's and Ag's filled d levels too high, so such a compound's gap is typically 0.8 to 1.5 eV too narrow, and can close."], "structure": {"cell": {"a": 3.381, "c": 11.348}, "sites": [["Y", "1a", 0, 0, 0], ["Cu", "2d", "1/3", "2/3", 0.2569], ["Sc", "1b", 0, 0, 0.5], ["O", "2d", "1/3", "2/3", 0.0969], ["O", "2d", "1/3", "2/3", 0.4165]], "relaxed_in": "r²SCAN", "starting_structure": "a calculated one from the Open Quantum Materials Database"}, "values": {"electron_frohlich_coupling": 1.89, "electron_polaron_binding_meV": 112, "electron_polaron_mass_m_e": 1.6, "hole_frohlich_coupling": 4.06, "hole_polaron_binding_meV": 250, "hole_polaron_mass_m_e": null, "mean_longitudinal_polar_phonon_meV": 58}, "ground_state": {"method": "r²SCAN", "program": "dft", "energy_above_hull_meV_per_atom": 59, "magnetic_order": "none"}, "notes_on_the_results": {"notes": ["ε∞ is 5.09 and ε₀ is 12.8, and 1/ε∞ − 1/ε₀, as a mean over directions, is 0.116. The longitudinal polar modes that screen most lie between 39 and 87 meV.", "Electrons, at M: the conductivity mass is 1.1, and α uses ⟨√m⟩² = 1.1. Summed over the polar modes, α is 1.89, and with a mean phonon of 58 meV the length √(ħ/2mω) is 7.8 Å. The polaron is bound by 112 meV, and its mass is 1.6. With the band's anisotropy, the coupling adds to the polaron's mass, to first order, as α = 2.11 would in a round band. By direction and band, the masses run from about 0.57 to 1.9 or more, so one mass stands for them only roughly.", "Holes, at H: the conductivity mass is 4.2, and α uses ⟨√m⟩² = 5.1, over 2 bands. Summed over the polar modes, α is 4.06, and with a mean phonon of 58 meV the length √(ħ/2mω) is 3.6 Å. The polaron is bound by 250 meV, and its mass is 13. With the band's anisotropy, the coupling adds to the polaron's mass, to first order, as α = 4.83 would in a round band. The bands' mixing, which is left out, would make the polaron heavier. By direction and band, the masses run from about 2.7 to 20 or more, so one mass stands for them only roughly. So heavy a carrier, with so short a length, may really be a small polaron, which this model doesn't describe. The band is no ellipsoid, and by a rough estimate its warping could change the polaron's mass by over a fifth. So the polaron's mass counts as no value. At 0.68 Å⁻¹ from this edge the band is still within 0.03 eV of it, where even the heaviest fitted mass would put it 0.09 eV away. So the band is flatter along that way than the model takes it to be, or has another valley there, and these carriers' values are rough. By another interpolation of the bands, summed over the whole zone with any other valleys, the conductivity mass is about 3.5 instead.", "Each band within 0.12 eV of an edge is calculated out to 0.4 Å⁻¹ from it, and interpolated smoothly between the calculated directions. The conductivity mass is from the carriers' mean squared speed in those bands, by Boltzmann's weights. Their kT is set to two fifths of the phonons' energy, so that a parabolic band's current would be carried at that energy.", "For the coupling and the range of masses, a band is taken as a parabola in each direction, which understates α and the polaron's mass where it flattens further out. Where it doesn't reach the phonons' energy, the parabola is fitted where it comes nearest to that, and is rough. In the coupling, a split-off band counts by its Boltzmann factor at 300 K, or is left out if it's over 0.04 eV away and flat in some direction. A polaron's mass is the conductivity mass times the factor that Feynman's whole solution gives for the ellipsoid that best fits its band."]}, "run_times": {"this_property": ["r²SCAN DFPT Γ-point phonons, permittivity and Born charges with their ground state (8 atoms, 144 k-points, further k-points of its own for the field's response): 16 s on 16 vCPUs (AMD EPYC).", "r²SCAN single point with band energies, 5 runs (8 atoms, 98 k-points): from 5 s (bands at 1 k-point) to 10 s (bands at 70 k-points) on 4 vCPUs (AMD EPYC), summing to 41 s.", "r²SCAN single point with band energies, 5 runs (8 atoms, 98 k-points, bands at 21 k-points): 4 to 12 s each on 4 vCPUs (Intel Xeon), summing to 32 s.", "Together these used 9.1 vCPU-minutes."]}}